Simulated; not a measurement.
{"formula": "ScFe2CoC", "space_group": "P4/mmm", "property": "magnetic moments under pressure", "method": {"name": "r²SCAN, from cells of slightly less and more volume with the shape and atoms relaxed, at 0 K", "program": "dft", "known_error": "In our tests of r²SCAN on three strongly magnetic metals, the net moment's fall with pressure was within 12% of the measured one in two of them, but three times too small in YFe₂, and in 29 crystals whose d ln m/d ln V was 1 or more, another meta-GGA found no magnetic order in half, and typically differed by a factor of two in the rest."}, "notes": ["The remaining notes are on the crystal's structure and ground state.", "r²SCAN puts the magnetic metals Cr, Fe and Co too low in energy beside many of their compounds, so one that has been made can seem unstable, most of all where that element is among its competing phases.", "A non-collinear magnetic order, of which none was calculated, may be lower.", "r²SCAN can give a metal moments that are too large, or that the real one lacks, and can choose the wrong order."], "caution": "The crystal's structure or ground state is in some doubt; see the notes after the results.", "structure": {"cell": {"a": 3.901, "c": 3.866}, "sites": [["Sc", "1a", 0, 0, 0], ["Fe", "2e", 0, 0.5, 0.5], ["Co", "1c", 0.5, 0.5, 0], ["C", "1d", 0.5, 0.5, 0.5]], "relaxed_in": "r²SCAN", "starting_structure": "a calculated one from the Alexandria database"}, "values": {"log_moment_slope_with_log_volume": 1.81, "hydrostatic_bulk_modulus_GPa": 138}, "ground_state": {"method": "r²SCAN", "program": "dft", "energy_above_hull_meV_per_atom": 285, "magnetic_order": "ferrimagnetic", "kind_of_order_is_decided_in_this_method": false}, "notes_on_the_results": {"notes": ["With 2% less and more volume (steps of 0.02 in ln V), and the shape and atoms relaxed, in the same magnetic order, the pressure changes by +2.83 and −2.69 GPa, which is a bulk modulus of 138 GPa. Each 1% of volume changes a by 0.33% and c by 0.34%.", "The integral of the spin density's size, which is 1.25 μB per atom, changes by −3.84% when squeezed and by +3.42% when stretched, so d ln m/d ln V is 1.81. The net moment changes by +0.016 and −0.010 μB per formula unit.", "The remaining notes are on the crystal's structure and ground state.", "The magnetic order is undecided, since the lowest states are too close to rank with confidence.", "In its magnetic order, a distortion strains the crystal by up to 0.5%, which is averaged out in the structure that is given."]}, "run_times": {"this_property": ["r²SCAN relaxation in a fixed cell, 6 runs (5 atoms, 1,458 k-points, spin-polarised, 1 step): 10 to 23 s each on 16 vCPUs (Intel Xeon), summing to 93 s."]}}